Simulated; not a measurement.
{"formula": "Li3Ca2PaS6", "space_group": "C2/m", "property": "relaxed structure and formation energy", "method": {"name": "r²SCAN", "program": "dft", "known_error": "On compounds of Pa to Cm in our tests, with or without rVV10, it missed over 50 measured formation enthalpies by 0.07 to 0.08 eV per atom and 147 volumes by 2.2% on average. Its competing phases and elements may have used any of our builds. Put on one zero, their energies agreed within 0.13 meV per atom in nine of ten, but about one magnetic run in fifty ended in another state."}, "notes": ["A learned potential took the relaxation's first steps, and DFT finished it. No distortion of lower symmetry was looked for, except any that an order of spins or orbitals brings, so the crystal may be unstable against one.", "The values with spin–orbit coupling rest on a further run, with no atom moved. All the others leave it out. With Pa to Cm we haven't tested the coupling's effect on the formation energy against measurement, and it can differ much between functionals and between programs.", "The hull is built from a list of measured and predicted phases of these elements, in the same method. Most of those were relaxed by a learned potential and then loosely by DFT, which in a few left the potential's cell as it was.", "In our tests the cohesive energies of Th to Cm missed by up to 1 eV per atom.", "A label such as Li1 counts that element's sites, in the structure's order.", "The formation energy is relative to bcc Li, fcc Ca, tetragonal Pa and orthorhombic S₈.", "Our list of phases has no other structure of this formula, so none was compared.", "Few compounds of Pa have been made, so a missing competing phase is likelier than usual.", "Protactinium has no stable isotope, so this crystal is radioactive.", "The gap in r²SCAN is typically 20 to 30% too narrow, by our tests."], "values": {"formation_energy_eV_per_atom": -1.949, "energy_above_hull_meV_per_atom": 0, "cohesive_energy_eV_per_atom": 4.7, "band_gap_eV": 2.37, "gap_is_direct": true, "least_direct_gap_eV": 2.37, "density_g_per_cm3": 3.47, "volume_Å3_per_atom": 20.9, "magnetic_order": "none", "formation_energy_with_spin_orbit_eV_per_atom": -1.955, "band_gap_with_spin_orbit_eV": 2.27, "least_direct_gap_with_spin_orbit_eV": 2.27, "dimensions_of_bonding": 3, "is_polar": false, "nearest_neighbours_Å": {"Li–S": 2.63, "Pa–S": 2.65, "Ca–S": 2.8}, "neighbours": {"Li1": "6 S (4 at 2.71 and 2 at 2.84 Å) [LiS₆ octahedron, angles 86 to 94°]", "Li2": "6 S (2 at 2.63, 2 at 2.67 and 2 at 2.98 Å) [LiS₆ octahedron, uneven bonds, angles 82 to 93°]", "Ca": "6 S (2 at 2.80, 2 at 2.81 and 2 at 2.82 Å) [CaS₆ octahedron, angles 84 to 94°]", "Pa": "6 S (2 at 2.65 and 4 at 2.66 Å) [PaS₆ octahedron]", "S1": "3 Li (2 at 2.63 and 1 at 2.84 Å), 1 Pa at 2.65 Å and 2 Ca at 2.80 Å", "S2": "1 Pa at 2.66 Å, 3 Li (1 at 2.67, 1 at 2.71 and 1 at 2.98 Å) and 2 Ca at 2.81 and 2.82 Å"}, "shortest_distances_of_other_pairs_Å": {"Li–Li": 3.67, "Li–Pa": 3.75, "Li–Ca": 3.84, "Ca–Ca": 3.94, "Ca–Pa": 3.96}, "lowest_mixture_of_other_formulas": [{"formula": "Li3PaS4", "space_group": "P2/c", "share_of_atoms": 0.667, "formation_energy_eV_per_atom": -1.694, "structure_is_from": "Alexandria"}, {"formula": "CaS", "space_group": "Fm-3m", "share_of_atoms": 0.333, "formation_energy_eV_per_atom": -2.461, "structure_is_from": "the Materials Project"}], "energy_above_that_mixture_meV_per_atom": 0}, "structure": {"cell": {"a": 6.841, "b": 11.918, "c": 6.55, "beta": 110.07}, "sites": [["Li", "2a", 0, 0, 0], ["Li", "4g", 0, 0.346, 0], ["Ca", "4h", 0, 0.168, 0.5], ["Pa", "2d", 0, 0.5, 0.5], ["S", "4i", 0.2634, 0, 0.7461], ["S", "8j", 0.2394, 0.3429, 0.7519]], "relaxed_in": "r²SCAN", "before_relaxation": {"source": "a calculated one from the Alexandria database", "space_group": "C2/m", "cell": {"a": 6.861, "b": 11.953, "c": 6.549, "beta": 110.18}, "sites": [["Li", "2a", 0, 0, 0], ["Li", "4g", 0, 0.3453, 0], ["Ca", "4h", 0, 0.168, 0.5], ["Pa", "2d", 0, 0.5, 0.5], ["S", "4i", 0.2638, 0, 0.7466], ["S", "8j", 0.2396, 0.343, 0.7526]]}}, "notes_on_the_results": {"notes": ["Through its 6 S, each Li shares edges with 6 Li, 4 Ca and 2 Pa, and corners with 4 Ca and 2 Pa. Through its 6 S, Ca shares edges with 6 Li, 3 Ca and 3 Pa, and corners with 6 Li. Through its 6 S, Pa shares edges with 6 Li and 6 Ca, and corners with 6 Li.", "No moments survive from a start with parallel spins.", "The band gap is direct, at a point near k = (0.04, 1, −0.45). The valence bands are as high at a point near k = (0.22, 0.44, −0.21), to within 0.01 eV. Here k is in the reciprocal axes of the conventional cell."]}, "run_times": {"relaxation_and_ground_state": ["The learned potential PET-MAD, first guess at the structure, which DFT may not use (12 atoms): 12 s on 4 vCPUs (AMD EPYC).", "r²SCAN single point, 3 runs (12 atoms): from 8 s (3×3×3 k-mesh) to 20 s (180 k-points) on 4 vCPUs (Intel Xeon), summing to 44 s.", "r²SCAN relaxation (12 atoms, 36 k-points, 6 steps): 18 s on 4 vCPUs (Intel Xeon).", "r²SCAN single point with band energies (12 atoms, 36 k-points, bands at 99 k-points): 22 s on 16 vCPUs (Intel Xeon).", "r²SCAN single point with band energies, 2 runs (12 atoms, 36 k-points): 17 s (bands at 51 k-points) and 20 s (bands at 62 k-points) on 4 vCPUs (Intel Xeon).", "r²SCAN+SOC single point with band energies (12 atoms, 3×3×3 k-mesh, bands at 13 k-points): 10 s on 16 vCPUs (Intel Xeon).", "Together these used 16 vCPU-minutes."]}}